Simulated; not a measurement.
{"formula": "MnCoNiSn", "space_group": "F-43m", "property": "optical response and colour of a metal", "method": {"name": "r²SCAN", "program": "dft", "known_error": "In our tests on 21 metals, its reflectance near 633 nm missed the measured one by 4 percentage points in the median, but by 19 to 28 in copper, TiN and AuAl₂, and in an earlier test by 38 in VN."}, "notes": ["The spectrum is that of independent particles, without local fields or spin–orbit coupling. The free electrons' damping isn't calculated, but taken as 0.1 eV. The transitions between bands are smeared by 0.1 eV, and their lifetimes, which would smooth peaks and dips, are left out.", "A reflectance is a flat surface's at normal incidence, and the colour is that of its mirror reflection in daylight. They and ε are means over polarisations. The film is free-standing and has that mean ε, and the sunlight is AM1.5G. The sphere is far smaller than the wavelength, and a value for a range is a mean over photon energy. The dip is the lowest clear local minimum from 390 to 750 nm, and its place is only rough.", "These are the figures of the magnetic order that is given, and can change much with that order. The plasma energy and colour can be far off if the moments are false.", "The lowest plasmon is taken as the first energy at which ε₁ rises through zero with an ε₂ under 2, or under 5 if that zero is sharp. The strongest peak of energy loss can lie far higher. Over 8 eV ε₁ often grazes zero, so the plasmon can be many eV wide, and another zero could have counted. Its energy hasn't been tested against measurement.", "The remaining notes are on the crystal's structure and ground state.", "r²SCAN can give a metal moments that are too large, or that the real one lacks, and can choose the wrong order."], "structure": {"cell": {"a": 6.037}, "sites": [["Mn", "4a", 0, 0, 0], ["Co", "4c", 0.25, 0.25, 0.25], ["Ni", "4d", 0.75, 0.75, 0.75], ["Sn", "4b", 0.5, 0.5, 0.5]], "relaxed_in": "r²SCAN", "starting_structure": "a calculated one from the Materials Project"}, "values": {"unscreened_plasma_energy_of_free_electrons_eV": 5.83, "lowest_plasmon_eV": 14.56, "interband_onset_eV": null, "reflectance_percent": {"450 nm": 40, "550 nm": 50, "633 nm": 53, "650 nm": 52}, "permittivity_at_633_nm": {"ε1": 2.3, "ε2": 21}, "dip_in_reflectance": {"wavelength_nm": 500, "reflectance_percent": 31}, "interband_ε2": {"0.5 eV": 3.5, "0.75 eV": 2.4, "1 eV": 3.4, "1.25 eV": 4.3, "1.5 eV": 7.9, "2 eV": 19, "3 eV": 14, "5 eV": 7.2}, "colour_CIELAB": {"L*": 73, "a*": 6, "b*": 8, "C*": 10}, "sunlight_absorbed_by_an_opaque_piece_percent": 48, "daylight_through_a_10_nm_film_percent": 33, "absorption_of_a_small_sphere_in_water_um2_per_um3": {"400 to 700 nm": 14, "700 to 1350 nm": 9.8}, "mean_interband_ε2_from_800_to_2500_nm": 3.9}, "ground_state": {"method": "r²SCAN", "program": "dft", "energy_above_hull_meV_per_atom": 0, "magnetic_order": "ferromagnetic"}, "notes_on_the_results": {"notes": ["The mean ε₁ first rises through zero at 1.31 eV, but with an ε₂ of 6.2 that is too damped to count as a plasmon. The lowest zero that is sharp, or has little loss, is the plasmon at 14.56 eV.", "Up to 8 eV, the mean ε₂ of the transitions between bands has local peaks of 22 at 1.9 eV and 19 at 3.3 eV. It is already over 1 at 0.3 eV, the lowest energy that is looked at, so no onset is given. A clear window, in which it stays under 1 just above the plasmon, is looked for only where the plasmon lies under 5 eV.", "Between 0.5 and 5 eV, a small sphere of it in water absorbs with its most prominent peak at 1.24 eV, where its cross-section for each volume is 22 μm² per μm³ and ε is −3.1 + 6.1i. By 5 eV that cross-section has risen further, to 59. The sphere's plasmon needs ε₁ near −3.5 and a small ε₂."]}, "run_times": {"this_property": ["r²SCAN single point with independent-particle optics (4 atoms, 16×16×16 k-mesh, 33 empty bands, spin-polarised): 8.1 min on 4 vCPUs (AMD EPYC)."]}}